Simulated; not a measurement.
{"film": "Pt", "face": "Pt(111)", "precursor": "Pt(acac)2", "co_reactants": ["chd"], "abbreviations": {"Hacac": "acetylacetone (enol), C5H8O2", "acac": "acetylacetonate, C5H7O2", "chd": "1,3-cyclohexadiene, C6H8", "C6H6": "benzene, C6H6"}, "about": "A calculated cycle of thermal atomic layer deposition (ALD), in growth on one face of the film itself, so it says nothing of nucleation on another material. Its values are calculated, and use a measurement only where they say so. The precursor and the process may never have been tried, and volatility wasn't calculated. * marks an adsorbed species, (g) a gas and (s) a solid. Formulas show which atoms are joined, and no multiple bonds.", "caveat": "In rev-vdW-DF2's tests of this slab with Cl, CO and an adatom, a finer k-mesh than the energies' moved an energy of adsorption by up to 0.02 eV (1.5%), a wider cell (where the site was the same) by 0.03 eV (1.7%), and more held layers by 0.04 eV (2.7%), where the percentages are of those energies' mean size.", "series": ["Thermal ALD on Pt(111) with chd, in which the metal's precursor changes", "Thermal ALD on Pt(111) from Pt(acac)2, in which the co-reactant changes", "Thermal ALD from Pt(acac)2 and chd, in which the film or its face changes"], "conditions": "Pt(acac)2 at 10 Pa for 2 s, then chd at 100 Pa for 10 s, each followed by 5 s in vacuum.", "method": {"slab": "The slab was cut from the crystal at rev-vdW-DF2's lattice (a = 3.954 Å), and is 6.8 Å thick, with its lowest 50% of atoms held.", "dft": "Plane-wave PAW DFT in our DFT code. Each adsorbed fragment and each step was calculated alone on a slab about 11 to 14 Å wide. Learned potentials proposed poses and paths, and rev-vdW-DF2 gave the structures and the adsorbates' harmonic vibrations. r²SCAN+rVV10, optB88-vdW and RPBE are single points on those. optB88-vdW is close kin to rev-vdW-DF2, so their agreement shows little. RPBE has no dispersion, and can leave a molecule unbound on those structures, which acts as a false barrier to its landing, so its kinetics means little for bulky precursors.", "network": "The steps were listed by rule: the loss of each ligand, the scissions of small fragments, chosen transfers of H and of ligands, and the ways to volatile products. A step outside that list may be faster. A metal complex or silane that any of our cycles doses is taken only in the pose in which it lands, even where a step makes it on the face. Some have a form that is lower by 0.2 to about 2 eV, so such a step can be far too slow. A larger ligand breaks down only by the one or two routes that a rough search with the learned potential PET-MAD found easiest, and takes H in one order. That choice matters: for one Ru precursor, adding other cycles' carbon fragments cut the growth 7 to 600 times, and the precursor's own deposition thousands of times.", "rates": "Harmonic transition-state theory, on the adsorbates' own modes less a saddle's lowest, with those under 50 cm⁻¹ raised to that, and ideal gases with their full entropy. There's no tunnelling, and equivalent paths count once. Diffusion and a molecule's landing in its adsorbed state are assumed to have no barrier. An atom joins or leaves a solid, with no barrier, as a bare adatom. On a flat face a lone one usually lies well above the solid, so the last ligand may leave more easily at a real step or island. A metal atom can also do so with one of the face's O, as at a kink, and in a further run with one halogen. Either can give etching, which may or may not be real. Where DFT's layers of a compound film's own elements, or of Al or Zn, gather into islands, atoms also pass straight between those and the solids, which can speed etching as well as growth, though a step's values are a lone adatom's. Other atoms first have to leave theirs.", "simulation": "Our own mean-field rate equations, with 15 sites a nm² and nothing fitted to measurements, ran from the clean face for up to 100 cycles. Residues can go on building up for thousands, so even a growth that isn't marked as still changing may later fall, or stop. By-products never return, one with a metal, Si or B but no C or H leaves no faster than its vapour pressure in that functional allows (where it isn't also a reactant, and the calculated solids and 100 Pa of O2 can make it up; RPBE's is often many powers of ten above the others', and can give false etching), and the face keeps its structure. In a cycle, residues stay on top and block the face, and a solid that their chemical potentials favour is only noted. The precursor was also run by itself, on the steps that all its cycles on this face share, and once more with its metal's carbides, nitrides, oxides and phosphides free to grow and one atomic layer of the film within reach. Any carbon of its own can also become graphite, with no barrier, in a third such run, and in no other. In those three its own O, and its N except on a nitride, are crowded as its other fragments are. No other solid has a surface of its own, so the model can miss the growth of an oxide that ends a real window. The cycles ended sooner only where they repeated exactly, or were very slow to integrate. Any others are marked as still changing if their deposit varied by over 5% plus 0.005 atoms a nm² in the last 30, unless they swing. A swing's mean can depend on the time steps. Bare foreign adatoms that are under 1e-20 a site name no solid, unless the face also holds islands of them, or bare carbon chains.", "crowding": "A fragment's binding weakens as in DFT's layers of it, or of one with the same two or more atoms other than H, and steeply beyond the densest, which a small cell can make too sharp for a large ligand. Any other, and NH3, is raised by the layer's spreading pressure times its van der Waals footprint, and if it's volatile by at most its binding. Any attraction in DFT's layers is left out, unless single atoms gather into islands. A gas with a calculated vapour pressure counts as volatile above 1e-4 Pa, a sharp switch that can itself start or stop the growth. Only this cycle's own layers lend their curves, so another cycle on this face may crowd the same fragment differently. A molecule that may lie on top of the layer takes almost no room, so one that evaporates slowly can pile up past a layer. A metal complex's saddle is raised as its reactants are, and any other by the mean of its two sides. There are no hydrogen bonds between unlike species, so NH3 and H2O are hindered too much. In 5678 of our rev-vdW-DF2 calculations of a fragment or a saddle in a layer of another, made after this rule was chosen, the mean rise was 0.52 eV, and 0.80 eV by this rule, whose mean error was 0.50 eV (77% of the rises' mean size). 40% of those layers were of O, CO, Cl or F, and 75% on pure metals. A full layer can jam, since a step's products need their whole size in it, which can give a false lack of growth. Growth can be very sensitive to those sizes: making one residue 7% smaller cut one cycle's a hundredfold, and giving fragments that differ only in H their own sizes, in place of one, moved some onsets by over 200 K, in several functionals alike. The model also assumes that H crowds only H, that bare metal atoms crowd only each other, that a co-reactant's own O, N, halogen, Si, B, Al or Zn species crowd only each other (but for O beside a halide or oxide precursor), and that all the rest crowd each other. In DFT's layers those groups do crowd each other. The assumption stands in for a real layer's defects and for reactions on top of it, so the groups' amounts can add up to more than a real face holds. One further run has a single group. Where a layer was calculated in two cells, and its lone fragment binds more strongly in the wider one than in the narrower, that gain is left out, as is any smaller repulsion."}, "checks_against_measurements": ["This model missed our pass mark against published processes (70% of each outcome right, and temperatures within 50 K, better than guessing their median and 75% in order). So did an earlier version, whose cases guided its changes. It ran at its own doses, on flat faces, and is fitted to no case, but wasn't built blind to any. Growth counted, self-limited or not, at any temperature that the paper tried, unless one foreign solid stayed favoured. The figures are rev-vdW-DF2's. Its new cases are too few for a pass. Of 6 processes that grew the metal, it grew it in 3, but all of those are just old cases with one more dose. In 6 that grew an oxide or a nitride, it grew no metal, but nothing else either. For 7 precursors, its temperatures of decomposition were a mean 219 K from the published ones (42% of the absolute temperature; +162 K with its sign), or 120 K (23%; +40 K) if their carbon can become graphite, against 85 K for guessing their median. Many of the published ones are only upper bounds, and one is disputed. On the old cases, which are no test of the changes, it grew the metal in 19 of the 24 that did (RPBE in 4, and rev-vdW-DF2 in 2 if every adsorbate crowds every other), and wrongly in 3 of the 11 that didn't. It was off by 78 K (16%; +58 K) in 18 lowest reported temperatures of growth, against 47 K for guessing, and by 267 K (50%; +255 K) in 8 of decomposition, or 126 K (24%; +37 K) with graphite, against 86 K. Temperatures outside 50 to 650 °C count as those ends, and without graphite 9 of the 15 precursors didn't decompose below 650 °C. Most of the processes that grew the metal burn the ligands of Ru, Rh or Ir, and none confirms the model's growth from a chloride, or of a silicide or an aluminide.", "The model also missed our pass mark on published processes for Co, Cu, Ni, Pt, W and four nitrides, with no silicide or aluminide among them. They were listed beforehand, but the model was then changed after runs on closely related cycles, and a few weren't calculated. In rev-vdW-DF2 it grew the metal in 13 of 15 that did (7 if every adsorbate crowds every other, and 4 in RPBE), though two of those were only a Cu precursor's own decomposition. The count stayed at 13 until more of nitrogen's steps were added, which made it 14, but that came after these results had been seen, so the gain is no test. It grew the metal in just 2 of 12 more that had been set aside as poorer tests. It grew a conducting nitride in 2 of 10 that did, and only from 450 °C. Of 28 that gave an oxide, another nitride or nothing, it wrongly grew the conductor in 11 (4 with that crowding), and nothing in 14. With O₂ or O₃ as the only co-reactant, all 12 processes of Co, Cu, Ni and W really gave oxides, but it gave the metal in 7. It was off by a mean 122 K (23% of the absolute temperature; +89 K with its sign) in 11 lowest reported temperatures of growth, most of all on the nitrides, against 79 K for guessing their median. In 11 temperatures of decomposition, many only bounds and none on Cu or Ni, it was off by 264 K (51%; +264 K), or 135 K (26%; +84 K) with graphite, against 66 K. Those figures count as 650 °C the 2 that didn't grow below that, and the 7 that didn't decompose (1 with graphite).", "Against the tabulated enthalpies of 26 whole reactions of 12 precursors (halides, carbonyls and RuO₄), for each molecule of precursor, the mean absolute error was 1.57 eV (47% of the mean size) in rev-vdW-DF2, 1.59 (47%) in r²SCAN+rVV10, 1.94 (57%) in optB88-vdW and 1.76 (52%) in RPBE. Every one was too far uphill in every method, so the methods' spread doesn't show this error. VASP repeated three of them in all but RPBE, and was a further 0.05 to 0.36 eV uphill (2% to 13% of the error). In rev-vdW-DF2, 93 differences between them of over 0.3 eV (5.1 on average) were 15% off, and 95% had the right sign. So rev-vdW-DF2 missed our pass mark (0.5 eV and 15%). For 3 that burn two precursors' ligands, the mean absolute error was 5.53 eV (8.9% of the mean size) in rev-vdW-DF2, 4.46 (7.1%) in r²SCAN+rVV10, 5.67 (9.1%) in optB88-vdW and 4.88 (7.8%) in RPBE. So rev-vdW-DF2 missed our pass mark (the same).", "Against 15 barriers of small molecules on Ru, Rh, Ir and NiAl, derived from measurements (three are those of functionals that match molecular beams, one of them RPBE), the mean absolute error was 0.41 eV (46% of the mean size) in rev-vdW-DF2, 0.50 (55%) in r²SCAN+rVV10, 0.35 (39%) in optB88-vdW and 0.16 (18%) in RPBE. On average rev-vdW-DF2 put the 7 from the gas 0.56 eV (77%) too low, the 5 splittings on the surface 0.29 eV (31%) too low and the 3 recombinations 0.28 eV (22%) too high. In rev-vdW-DF2, 29 differences between them of over 0.2 eV (0.87 on average) were 58% off, and 86% had the right sign. So rev-vdW-DF2 missed our pass mark (0.2 eV and 25%, with differences under 50% off and 85% right in sign). RPBE met it. Trends between faces are barely tested. No measured case had a halogen, a precursor or a large ligand, or was on Mo or a silicide.", "Against 9 binding energies of H, O and small molecules on Ru, Rh and Ir, derived from measurements, the mean absolute error was 0.33 eV (29% of the mean size) in rev-vdW-DF2, 0.49 (43%) in r²SCAN+rVV10, 0.33 (29%) in optB88-vdW and 0.29 (25%) in RPBE. In rev-vdW-DF2, all of them were too strong. RPBE's error is mostly that of NH₃ and two alkanes, which it binds too weakly or not at all. In rev-vdW-DF2, 7 differences between them of over 0.2 eV (0.61 on average) were 25% off, and 100% had the right sign. So rev-vdW-DF2 missed our pass mark (0.2 eV and 25%, with differences under 50% off and 85% right in sign). Trends between faces are barely tested. No measured case had a halogen, a precursor or a large ligand, or was on Mo or a compound."], "this_network": {"fragments": 81, "steps": {"with a saddle": 103, "with no saddle on their lowest proposed path": 2, "with an estimated top": 1, "left out for want of a value": 1}, "layers": 11, "left_out": ["CH3OH* → CH3* + OH*"]}, "how_steps_are_given": "Each functional's list is the reaction energy and the barrier (electronic, in eV), and log10 of the rate constant per second at 200, 300 and 400 °C. All are for the bare face, and count from reactants that lie apart, so crowding changes them. A rate is the constant times each reactant's coverage, and a landing's is for one site at its dose's pressure. The bonds and the prefactor are rev-vdW-DF2's, and the prefactor goes with the electronic barrier at 300 °C. The lists of fastest steps rank only scissions, chosen transfers and desorption, and not additions or most other reverse steps, which may be faster.", "cycle": {"simulation": "rev-vdW-DF2's at 125 °C", "outcome": "self-limited growth, with solid C favoured", "its last cycle's balance for each Pt atom, to two figures, without traces but with side reactions, which an endless supply of gas can make huge": "Pt(acac)2(g) + 3.5e+06 chd(g) → Pt(s) + 0.98 Hacac(g) + 14 cyclo[CH2CH2CH2CH2CHCH](g) + 3.5e+06 C6H6(g) + 0.25 CH3C(CH2)OH(g) + 0.29 CH2CO(g) + 0.1 C2H4(g) + 1.5 CO(g) + 3.5e+06 H2(g) + 2 CH4(g)", "route": "One closed route along that cycle's net flows, for one unit of Pt. Others run beside it, so its net reaction needn't be the balance.", "net": {"reaction": "Pt(acac)2(g) + 4 chd(g) → Pt(s) + 2 Hacac(g) + 4 C6H6(g) + 3 H2(g)", "electronic energy, and free energy at 200, 300 and 400 °C with each gas at 1 bar, in eV": {"rev-vdW-DF2": [-2.41, -5.52, -6.03, -6.54], "r²SCAN+rVV10": [-2.21, -5.32, -5.83, -6.34], "optB88-vdW": [-2.36, -5.47, -5.97, -6.49], "RPBE": [-2.58, -5.69, -6.2, -6.71]}, "agreement": "The functionals agree on the sign at 300 °C, where they differ by up to 0.37 eV, or 6% of its mean size.", "by_other_methods": {"about": "Enthalpy at 298 K, partly from measurement. The gases and the solid's free atoms are in each method, in Gaussians, with rev-vdW-DF2's vibrations. The atoms condense by their elements' measured enthalpies of sublimation (CRC Handbook, 2000), and a compound forms from its elements in rev-vdW-DF2. It has no spin–orbit coupling, whose lowering of a heavy atom would put deposition further downhill. No rate or simulation uses it. Against the tabulated enthalpies of 12 reductions of gaseous halides and oxides by H₂, the mean absolute error was 0.46 eV (20% of the mean size) in ωB97M-V, 0.55 (23%) in ωB97M(2) and 0.35 (15%) in CCSD(T). So ωB97M-V missed our pass mark (0.5 eV and 15%). On the 26 reactions by which the slabs' methods were checked, the mean absolute error was 0.72 eV (21% of the mean size) in ωB97M-V, 0.85 (25%) in ωB97M(2) and 0.32 (9.4%) in CCSD(T). On the 3 that burn ligands, the mean absolute error was 1.68 eV (2.7% of the mean size) in ωB97M-V, 1.68 (2.7%) in ωB97M(2) and 0.32 (2.1%) in CCSD(T) (on the 1 that gave a value). No scored case had Rh or Ir.", "enthalpy_at_25_°C_eV": {"CCSD(T)": -2.57, "ωB97M-V": -2.98, "ωB97M(2)": -2.58}}}, "doses": [{"dose": "Pt(acac)2", "sum": "Pt(acac)2(g) → Pt(s) + 2 CH2C(O)CHC(CH)O* + 3 H2(g)", "steps": [{"step": "Pt(acac)2(g) → Pt(acac)2*", "rev-vdW-DF2": [-2.47, 0.0, 3.6, 3.6, 3.5], "r²SCAN+rVV10": [-3.2, 0.0, 3.6, 3.6, 3.5], "optB88-vdW": [-2.62, 0.0, 3.6, 3.6, 3.5], "RPBE": [0.64, 0.64, -11.1, -9.8, -8.8]}, {"step": "Pt(acac)2* → Pt(CH3C(O)CHC(CH2)O)(acac)* + H*", "rev-vdW-DF2": [-0.35, 0.69, 6.0, 7.0, 7.7], "r²SCAN+rVV10": [-0.57, 0.59, 7.0, 7.9, 8.5], "optB88-vdW": [-0.18, 0.86, 4.1, 5.5, 6.5], "RPBE": [0.06, 1.07, 1.9, 3.7, 4.9], "bonds_at_the_saddle": "C–H 1.46 Å", "log10_prefactor": 13.1}, {"step": "Pt(CH3C(O)CHC(CH2)O)(acac)* → Pt(acac)* + CH3C(O)CHC(CH2)O*", "note": "Its top is the highest of several saddles.", "rev-vdW-DF2": [0.57, 1.1, 4.0, 6.0, 7.4], "r²SCAN+rVV10": [0.66, 1.15, 3.4, 5.5, 7.0], "optB88-vdW": [0.58, 1.09, 4.1, 6.1, 7.5], "RPBE": [-0.47, 0.61, 9.2, 10.3, 11.1], "bonds_at_the_saddle": "Pt–O 3.10 Å", "log10_prefactor": 15.7}, {"step": "Pt(acac)* → Pt(CH3C(O)CHC(CH2)O)* + H*", "rev-vdW-DF2": [-0.24, 0.79, 4.6, 5.8, 6.6], "r²SCAN+rVV10": [-0.56, 0.58, 6.8, 7.6, 8.1], "optB88-vdW": [-0.11, 0.93, 3.1, 4.6, 5.6], "RPBE": [0.76, 1.76, -5.8, -2.8, -0.7], "bonds_at_the_saddle": "C–H 1.45 Å", "log10_prefactor": 12.7}, {"step": "Pt(CH3C(O)CHC(CH2)O)* → Pt* + CH3C(O)CHC(CH2)O*", "rev-vdW-DF2": [0.56, 0.97, 3.5, 5.2, 6.5], "r²SCAN+rVV10": [0.46, 1.0, 3.2, 5.0, 6.3], "optB88-vdW": [0.63, 1.0, 3.1, 5.0, 6.3], "RPBE": [0.55, 0.95, 3.7, 5.4, 6.6], "bonds_at_the_saddle": "Pt–O 3.02 Å", "log10_prefactor": 13.8}, {"step": "CH3C(O)CHC(CH2)O* → CH2C(O)CHC(CH2)O* + H*", "times": "2", "rev-vdW-DF2": [-0.08, 0.82, 5.0, 6.2, 7.1], "r²SCAN+rVV10": [-0.27, 0.74, 5.9, 7.0, 7.8], "optB88-vdW": [0.04, 0.94, 3.7, 5.2, 6.2], "RPBE": [0.34, 1.2, 0.9, 2.9, 4.3], "bonds_at_the_saddle": "C–H 1.45 Å", "log10_prefactor": 13.4}, {"step": "CH2C(O)CHC(CH2)O* → CH2C(O)CHC(CH)O* + H*", "times": "2", "rev-vdW-DF2": [0.14, 0.85, 5.7, 7.0, 8.0], "r²SCAN+rVV10": [0.17, 0.95, 4.7, 6.2, 7.4], "optB88-vdW": [0.23, 0.93, 4.9, 6.4, 7.5], "RPBE": [-0.01, 0.68, 7.5, 8.6, 9.4], "bonds_at_the_saddle": "C–H 1.53 Å", "log10_prefactor": 14.6}, {"step": "2 H* → H2*, with no saddle by assumption", "times": "3", "note": "Many starts of H2* fell apart as they relaxed on the learned potential PET-MAD, so the simulation lets it split and rejoin with no saddle, beside any path that has one. DFT didn't test that.", "reaction_energy_eV": {"rev-vdW-DF2": 0.86, "r²SCAN+rVV10": 1.13, "optB88-vdW": 0.69, "RPBE": 0.65}}, {"step": "H2* → H2(g)", "times": "3", "rev-vdW-DF2": [0.06, 0.06, 11.6, 11.6, 11.5], "r²SCAN+rVV10": [0.08, 0.08, 11.4, 11.4, 11.3], "optB88-vdW": [0.07, 0.07, 11.5, 11.5, 11.4], "RPBE": [-0.04, 0.0, 12.7, 12.4, 12.3], "log10_prefactor": 12.1}, {"step": "Pt* → Pt(s)", "reaction_energy_eV": {"rev-vdW-DF2": -1.16, "r²SCAN+rVV10": -1.13, "optB88-vdW": -1.11, "RPBE": -1.03}}]}, {"dose": "chd", "sum": "4 chd(g) + 2 CH2C(O)CHC(CH)O* → 2 Hacac(g) + 4 C6H6(g)", "steps": [{"step": "chd(g) → chd*", "times": "4", "rev-vdW-DF2": [-2.43, 0.0, 5.0, 4.9, 4.9], "r²SCAN+rVV10": [-2.92, 0.0, 5.0, 4.9, 4.9], "optB88-vdW": [-2.32, 0.0, 5.0, 4.9, 4.9], "RPBE": [-0.74, 0.0, 5.0, 4.9, 4.6]}, {"step": "chd* → cyclo[CH2CHCHCHCHCH]* + H*", "times": "4", "rev-vdW-DF2": [-0.36, 0.64, 7.3, 8.3, 9.0], "r²SCAN+rVV10": [-0.49, 0.6, 7.7, 8.7, 9.3], "optB88-vdW": [-0.24, 0.75, 6.2, 7.4, 8.2], "RPBE": [-0.14, 0.81, 5.5, 6.8, 7.7], "bonds_at_the_saddle": "C–H 1.53 Å", "log10_prefactor": 13.9}, {"step": "cyclo[CH2CHCHCHCHCH]* → C6H6* + H*", "times": "4", "rev-vdW-DF2": [-0.38, 0.7, 7.2, 8.3, 9.2], "r²SCAN+rVV10": [-0.52, 0.65, 7.7, 8.8, 9.5], "optB88-vdW": [-0.26, 0.81, 6.1, 7.4, 8.4], "RPBE": [-0.22, 0.82, 5.9, 7.3, 8.2], "bonds_at_the_saddle": "C–H 1.56 Å", "log10_prefactor": 14.5}, {"step": "CH2C(O)CHC(CH)O* + H* → CH2C(O)CHC(CH2)O*", "times": "2", "rev-vdW-DF2": [-0.14, 0.71, 5.1, 6.5, 7.5], "r²SCAN+rVV10": [-0.17, 0.78, 4.3, 5.9, 7.0], "optB88-vdW": [-0.23, 0.69, 5.3, 6.6, 7.6], "RPBE": [0.01, 0.69, 5.3, 6.7, 7.7], "bonds_at_the_saddle": "C–H 1.53 Å", "log10_prefactor": 12.7}, {"step": "CH2C(O)CHC(CH2)O* + H* → CH3C(O)CHC(CH2)O*", "times": "2", "rev-vdW-DF2": [0.08, 0.9, 3.6, 5.3, 6.6], "r²SCAN+rVV10": [0.27, 1.0, 2.5, 4.4, 5.8], "optB88-vdW": [-0.04, 0.9, 3.6, 5.3, 6.5], "RPBE": [-0.34, 0.86, 4.0, 5.7, 6.8], "bonds_at_the_saddle": "C–H 1.45 Å", "log10_prefactor": 13.2}, {"step": "CH3C(O)CHC(CH2)O* + H* → acac*", "times": "2", "rev-vdW-DF2": [0.26, 0.99, 2.7, 4.6, 5.9], "r²SCAN+rVV10": [0.45, 1.1, 1.5, 3.6, 5.1], "optB88-vdW": [0.17, 0.99, 2.7, 4.6, 5.9], "RPBE": [0.11, 1.02, 2.4, 4.3, 5.7], "bonds_at_the_saddle": "C–H 1.43 Å", "log10_prefactor": 13.3}, {"step": "acac* + H* → Hacac*", "times": "2", "rev-vdW-DF2": [-0.29, 0.36, 10.2, 10.9, 11.4], "r²SCAN+rVV10": [-0.18, 0.54, 8.2, 9.3, 10.0], "optB88-vdW": [-0.33, 0.27, 11.2, 11.7, 12.0], "RPBE": [-0.3, 0.14, 12.5, 12.8, 13.0], "bonds_at_the_saddle": "O–H 1.31 Å", "log10_prefactor": 14.0}, {"step": "Hacac* → Hacac(g)", "times": "2", "rev-vdW-DF2": [1.22, 1.22, 6.8, 8.9, 10.4], "r²SCAN+rVV10": [1.67, 1.67, 2.0, 5.0, 7.0], "optB88-vdW": [1.22, 1.22, 6.8, 8.9, 10.4], "RPBE": [-0.52, 0.0, 13.0, 13.1, 13.1], "log10_prefactor": 19.6}, {"step": "C6H6* → C6H6(g)", "times": "4", "rev-vdW-DF2": [2.06, 2.06, -3.5, 0.2, 2.8], "r²SCAN+rVV10": [2.58, 2.58, -9.1, -4.4, -1.1], "optB88-vdW": [1.83, 1.83, -1.1, 2.2, 4.5], "RPBE": [0.23, 0.23, 13.0, 13.1, 13.1], "log10_prefactor": 18.3}]}]}, "competing_reactions": {"fastest_steps_of_each_reactant_and_ligand": {"Pt(acac)2*": [{"step": "Pt(acac)2* → Pt(CH3C(O)CHC(CH2)O)(acac)* + H*", "values": "as above"}, {"step": "Pt(acac)2* → Pt(acac)* + acac*", "note": "Its top is the highest of several saddles.", "rev-vdW-DF2": [0.47, 1.03, 4.3, 6.1, 7.5], "r²SCAN+rVV10": [0.54, 1.06, 3.9, 5.8, 7.2], "optB88-vdW": [0.58, 1.06, 4.0, 5.9, 7.3], "RPBE": [-0.31, 0.65, 8.4, 9.5, 10.3], "bonds_at_the_saddle": "Pt–O 3.32 Å", "log10_prefactor": 15.2}, {"step": "Pt(acac)2* + H* → Pt(acac)* + Hacac*", "note": "Its top is the highest of several saddles.", "rev-vdW-DF2": [0.18, -1.5, 0.9, 2.6], "r²SCAN+rVV10": [0.35, 1.47, -2.9, -0.3, 1.6], "optB88-vdW": [0.24, 1.39, -2.1, 0.4, 2.2], "RPBE": [-0.61, 1.58, -4.1, -1.2, 0.8], "bonds_at_the_saddle": "Pt–O 2.02 Å, O–H 1.28 Å", "log10_prefactor": 12.7}, {"step": "Pt(acac)2* → Pt(acac)2(g)", "rev-vdW-DF2": [2.47, 2.47, -5.4, -0.9, 2.2], "r²SCAN+rVV10": [3.2, 3.2, -13.3, -7.4, -3.3], "optB88-vdW": [2.62, 2.62, -7.1, -2.2, 1.1], "RPBE": [-0.64, 0.0, 13.0, 13.1, 13.1], "log10_prefactor": 20.8}], "chd*": [{"step": "chd* → cyclo[CH2CHCHCHCHCH]* + H*", "values": "as above"}, {"step": "chd* → chd(g)", "rev-vdW-DF2": [2.43, 2.43, -6.7, -2.3, 0.8], "r²SCAN+rVV10": [2.92, 2.92, -11.9, -6.6, -2.9], "optB88-vdW": [2.32, 2.32, -5.5, -1.3, 1.6], "RPBE": [0.74, 0.74, 11.3, 12.6, 13.1], "log10_prefactor": 19.1}], "acac*": [{"step": "acac* → CH3C(O)CHC(CH2)O* + H*", "rev-vdW-DF2": [-0.26, 0.74, 6.9, 8.1, 8.9], "r²SCAN+rVV10": [-0.45, 0.66, 7.8, 8.8, 9.5], "optB88-vdW": [-0.17, 0.82, 6.1, 7.4, 8.3], "RPBE": [-0.11, 0.92, 5.0, 6.5, 7.5], "bonds_at_the_saddle": "C–H 1.43 Å", "log10_prefactor": 14.5}]}, "the_precursor_alone": {"about": "One dose and purge of the precursor on the clean face at 400 °C, in rev-vdW-DF2's simulation.", "gases_given_off_less_taken_up_per_nm2": {"H2(g)": 4.8, "CO(g)": 3.0, "Pt(acac)2(g)": -0.98, "Hacac(g)": 0.47, "C2H2(g)": 0.12}, "left_on_each_nm2": {"C*": 3.9, "C2*": 0.11}, "one_of_its_routes": "Pt(acac)2(g) → Pt(s) + 7/4 Hacac(g) + 1/2 CO(g) + 3/4 C*", "steps": [{"step": "Pt(acac)2(g) → Pt(acac)2*", "values": "as above"}, {"step": "Pt(acac)2* → Pt(CH3C(O)CHC(CH2)O)(acac)* + H*", "times": "1/4", "values": "as above"}, {"step": "Pt(CH3C(O)CHC(CH2)O)(acac)* → Pt(acac)* + CH3C(O)CHC(CH2)O*", "times": "1/4", "values": "as above"}, {"step": "Pt(acac)2* → Pt(acac)* + acac*", "times": "3/4", "values": "as above"}, {"step": "Pt(acac)* → Pt* + acac*", "rev-vdW-DF2": [0.57, 0.83, 4.2, 5.7, 6.7], "r²SCAN+rVV10": [0.36, 0.67, 5.9, 7.1, 7.9], "optB88-vdW": [0.7, 0.85, 3.9, 5.5, 6.5], "RPBE": [1.42, 1.49, -3.0, -0.4, 1.5], "bonds_at_the_saddle": "Pt–O 3.33 Å", "log10_prefactor": 12.9}, {"step": "CH3C(O)CHC(CH2)O* → CH2C(O)CHC(CH2)O* + H*", "times": "1/4", "values": "as above"}, {"step": "CH2C(O)CHC(CH2)O* → CH2C(O)CHC(CH)O* + H*", "times": "1/4", "values": "as above"}, {"step": "CH2C(O)CHC(CH)O* → CH2C(O)CHCO* + CH*", "times": "1/4", "rev-vdW-DF2": [-0.7, 0.82, 5.0, 6.4, 7.4], "r²SCAN+rVV10": [-0.83, 0.81, 5.1, 6.5, 7.5], "optB88-vdW": [-0.67, 0.91, 4.1, 5.6, 6.8], "RPBE": [-0.7, 0.93, 3.8, 5.4, 6.5], "bonds_at_the_saddle": "C–C 1.84 Å", "log10_prefactor": 13.6}, {"step": "CH2C(O)CHCO* → CH2C(CH)O* + CO*", "times": "1/4", "rev-vdW-DF2": [-0.48, 0.91, 5.0, 6.7, 7.9], "r²SCAN+rVV10": [-0.47, 1.04, 3.7, 5.6, 6.9], "optB88-vdW": [-0.45, 0.88, 5.4, 7.0, 8.1], "RPBE": [-0.73, 0.64, 7.9, 9.1, 9.9], "bonds_at_the_saddle": "C–C 2.17 Å", "log10_prefactor": 14.7}, {"step": "CH2C(CH)O* → CH2C(C)O* + H*", "times": "1/4", "rev-vdW-DF2": [-0.04, 0.49, 9.2, 9.9, 10.4], "r²SCAN+rVV10": [-0.17, 0.42, 10.0, 10.6, 11.0], "optB88-vdW": [0.06, 0.59, 8.1, 9.0, 9.6], "RPBE": [0.03, 0.58, 8.2, 9.1, 9.7], "bonds_at_the_saddle": "C–H 1.48 Å", "log10_prefactor": 14.2}, {"step": "CH2C(C)O* → CH2CO* + C*", "times": "1/4", "rev-vdW-DF2": [-0.34, 0.68, 6.0, 7.3, 8.1], "r²SCAN+rVV10": [-0.52, 0.62, 6.6, 7.7, 8.5], "optB88-vdW": [-0.31, 0.73, 5.4, 6.7, 7.7], "RPBE": [-0.22, 0.82, 4.5, 6.0, 7.1], "bonds_at_the_saddle": "C–C 1.99 Å", "log10_prefactor": 13.2}, {"step": "CH2CO* → CHCO* + H*", "times": "1/4", "rev-vdW-DF2": [-0.06, 0.71, 6.5, 7.6, 8.4], "r²SCAN+rVV10": [-0.18, 0.64, 7.2, 8.2, 8.9], "optB88-vdW": [0.07, 0.83, 5.2, 6.5, 7.5], "RPBE": [0.08, 0.85, 5.0, 6.4, 7.4], "bonds_at_the_saddle": "C–H 1.49 Å", "log10_prefactor": 13.8}, {"step": "CHCO* → CO* + CH*", "times": "1/4", "rev-vdW-DF2": [-1.0, 0.75, 6.0, 7.4, 8.3], "r²SCAN+rVV10": [-1.16, 0.69, 6.7, 7.9, 8.8], "optB88-vdW": [-0.95, 0.79, 5.6, 7.0, 8.0], "RPBE": [-0.95, 0.76, 5.9, 7.3, 8.2], "bonds_at_the_saddle": "C–C 1.87 Å", "log10_prefactor": 13.9}, {"step": "CO* → CO(g)", "times": "1/2", "rev-vdW-DF2": [1.92, 1.92, -3.7, -0.2, 2.2], "r²SCAN+rVV10": [2.15, 2.15, -6.1, -2.2, 0.5], "optB88-vdW": [1.82, 1.82, -2.6, 0.7, 2.9], "RPBE": [1.41, 1.41, 1.8, 4.3, 6.0], "log10_prefactor": 16.7}, {"step": "CH* → C* + H*", "times": "1/2", "rev-vdW-DF2": [0.46, 1.2, 1.6, 3.6, 5.1], "r²SCAN+rVV10": [0.29, 1.1, 2.6, 4.5, 5.8], "optB88-vdW": [0.55, 1.3, 0.5, 2.8, 4.4], "RPBE": [0.61, 1.36, -0.1, 2.2, 3.9], "bonds_at_the_saddle": "C–H 1.54 Å", "log10_prefactor": 14.2}, {"step": "acac* + H* → Hacac*", "times": "7/4", "values": "as above"}, {"step": "Hacac* → Hacac(g)", "times": "7/4", "values": "as above"}, {"step": "Pt* → Pt(s)", "values": "as above"}]}, "by_thermodynamics": {"about": "Each reactant's most favourable overall reaction by itself or with the film, whatever its rate, among the calculated solids and this network's gases, by rev-vdW-DF2's free energy at 300 °C.", "Pt(acac)2": {"reaction": "Pt(acac)2(g) → Pt(s) + 9/2 C(s) + 2 CO2(g) + 7/2 CH4(g)", "electronic energy, and free energy at 200, 300 and 400 °C with each gas at 1 bar, in eV": {"rev-vdW-DF2": [-3.86, -6.95, -7.52, -8.09], "r²SCAN+rVV10": [-3.88, -6.97, -7.55, -8.11], "optB88-vdW": [-3.83, -6.92, -7.5, -8.06], "RPBE": [-3.96, -7.05, -7.63, -8.19]}, "agreement": "The functionals agree on the sign at 300 °C, where they differ by up to 0.13 eV, or 2% of its mean size."}, "chd": {"reaction": "chd(g) → 4 C(s) + 2 CH4(g)", "electronic energy, and free energy at 200, 300 and 400 °C with each gas at 1 bar, in eV": {"rev-vdW-DF2": [-2.61, -3.19, -3.29, -3.38], "r²SCAN+rVV10": [-2.76, -3.33, -3.44, -3.53], "optB88-vdW": [-2.65, -3.22, -3.32, -3.42], "RPBE": [-2.14, -2.71, -2.81, -2.91]}, "agreement": "The functionals agree on the sign at 300 °C, where they differ by up to 0.63 eV, or 20% of its mean size."}}, "decomposition_in_the_gas": {"method": "Single points in Gaussian bases in our DFT code, on PBE0-D3(BJ) structures, for the single steps that a search with the learned potential OrbMol-v2 found likeliest. Saddles have transition-state theory's rates, and bonds that break without one a ceiling, from rejoining at every collision. The rates are for 10 Pa of the vapour in 100 Pa of N2, and are forward ones alone, so less is lost where the products rejoin. Surfaces, chains and routes of several steps aren't counted, and can be far faster. Against 5 measured rates of silanes' and aluminium alkyls' eliminations at high pressure, the rates were off by a mean factor of 18.1 in ωB97M-V, 19.8 in PBE0-D3(BJ) and 86.0 in r²SCAN-D4. As free-energy barriers, in ωB97M-V, 8 differences between them of over 0.2 eV (0.68 on average) were 29% off, and 100% had the right sign. So ωB97M-V missed our pass mark (tenfold, with differences under 50% off and 85% right in sign). No transition metal's rate was checked, nor the slowing at low pressure. These rates aren't in the simulation.", "Pt(acac)2": {"fastest_at_400_°C": "Pt(acac)2 → Pt(acac)(CH3) + CH3C(O)CHCO", "log10 of a ceiling on the calculated channels' forward rate per second at 200, 300 and 400 °C": {"ωB97M-V": [-11.1, -5.2, -1.1], "PBE0-D3(BJ)": [-12.0, -6.0, -1.7], "r²SCAN-D4": [-11.6, -5.7, -1.6], "ωB97M(2)": [-12.4, -6.3, -2.0], "CCSD(T)": [-11.7, -5.7, -1.5]}}, "chd": {"fastest_at_400_°C": "chd → cyclo[CH2CHCHCHCHCH] + H", "doubts": ["A molecule with a ring or a multiple bond often falls apart fastest by a shift of hydrogen, a retro-ene step or its ring's opening, which the total lacks."], "log10 of a ceiling on the calculated channels' forward rate per second at 200, 300 and 400 °C": {"ωB97M-V": [-17.9, -11.9, -7.6], "PBE0-D3(BJ)": [-15.8, -10.2, -6.2], "r²SCAN-D4": [-14.8, -9.3, -5.4], "ωB97M(2)": [-18.4, -12.3, -7.9], "CCSD(T)": [-18.5, -12.3, -8.0]}}}}, "simulated_growth": {"about": "Simulated every 25 °C. Growth is the metal's atoms a nm² in the last cycle, and counts from 0.15. It's unlimited, as in chemical vapour deposition, if it's over 30 or if a dose of the precursor by itself still deposits over a quarter as much after 200 to 1,900 s of it, on the shared steps, which lack any traps or routes that this cycle's add. That deposit may then still be changing, by tenfold or more. What one reactant deposits otherwise is named at about that share, and etching is a net loss of the metal. Such rates assume an endless supply of gas. Self-limited growth needn't be saturated, since the cycle may clear the residues that stop a reactant by itself. A window is where growth is self-limited, the metal's share of the deposit is within 9 at.% of the film's, the precursor doesn't go on depositing with its residues, and no foreign solid is named. One is named only if it's favoured at the end of every dose (in unlimited growth, of the precursor's), among the elements and the incomplete set of compounds, nearly all binary, that were calculated. The face also has to hold over one atom a nm² of each of its foreign elements, even if only in whole ligands, so a solid may be favoured within a window too. Of several, the one that gains most for each of its atoms is named, though another may be more stable. Where the cycles swing, and no solid passes that test in all of them, one that passes it in over half of them is named. All four functionals put every checked deposition from a halide, a carbonyl or RuO4 too far uphill, by about half of its enthalpy's mean size, so a lack of growth, or etching, may be false even where they agree.", "doubt": "The precursor's carbon has no sink in the model's main runs, so any that stays shuts the face, and limits the growth by assumption. A lack of deposition by the precursor alone, or a window's upper end, is therefore no sign that it's stable. In the other limit, if its carbon can also become graphite with no barrier, which may be too easy, the precursor alone first goes on depositing at 175 °C in rev-vdW-DF2. Only bare C atoms and chains become graphite, so any other fragments can jam the face, and delay that by over 100 K. At 125 to 150 °C in optB88-vdW the cycles don't settle, but swing, and their mean is given. Such swings need the model's uniform layer, and may not be real.", "rev-vdW-DF2": {"outcomes": {"50 to 75 °C": "no growth of Pt, with solid C favoured", "100 to 125 °C": "self-limited growth, with solid C favoured", "150 to 650 °C": "no growth of Pt, with solid C favoured"}, "°C": [100, 150, 200, 250, 300, 350, 400], "Pt in a cycle": [0.68, 0.021, 0, 0.045, 0.056, 0, 0], "Pt from the precursor alone, with no sink for its carbon": [0, 0, 0, 0, 0, 0.0062, 0.0076], "Pt from the precursor alone, if its residues can form solids, and its carbon graphite, with no barrier": [0, 0.097, 10, 140, 1400, 9400, 38000], "still_changing_in_the_last_cycle": "150 and 300 °C", "earlier_cycles_that_did_grow_where_the_last_doesn't,_if_ten_or_more": {"150 °C": 33, "175 °C": 18}, "where_the_layer_swings_from_cycle_to_cycle_so_that_the_last_ones'_mean_is_given": "575 to 625 °C", "C left in broken ligands by its first dose": [14, 10, 8.2, 9.2, 8.1, 5.5, 4.2], "at_75_°C_where_the_cycles_give_no_growth": {"left_on_each_nm2": {"CH2C(O)CHC(CH)O*": 1.5, "CH2C(C)O*": 1.4, "CH*": 0.28, "C6H6*": 0.28}, "most_limiting_step": "CH3C(O)CHC(CH2)O* + H* → acac*, in the dose and purge of chd. Its barrier on the bare face is 0.99 eV. Made ten times faster both ways, it raises the growth a few cycles later from 0.13 to 0.42, the most of 29 tried that pile up no residue. Over the last 20 of 200 more cycles the mean growth is 0.43 with that haste, and 0.13 without."}}, "r²SCAN+rVV10": {"outcomes": {"50 to 100 °C": "no growth of Pt, with solid C favoured", "125 to 150 °C": "self-limited growth, with solid C favoured", "175 to 650 °C": "no growth of Pt, with solid C favoured"}, "°C": [100, 150, 200, 250, 300, 350, 400], "Pt in a cycle": [0.12, 1.1, 0.0086, 0.01, 0.03, 0, 0], "Pt from the precursor alone, with no sink for its carbon": [0, 0, 0, 0, 0, 0.046, 0.16], "Pt from the precursor alone, if its residues can form solids, and its carbon graphite, with no barrier": [0, 0.28, 4.6, 66, 580, 3700, 17000], "still_changing_in_the_last_cycle": "150 to 175 °C", "earlier_cycles_that_did_grow_where_the_last_doesn't,_if_ten_or_more": {"175 °C": 36}, "where_the_layer_swings_from_cycle_to_cycle_so_that_the_last_ones'_mean_is_given": "625 to 650 °C", "C left in broken ligands by its first dose": [14, 14, 8.9, 11, 11, 9.6, 6.6], "at_100_°C_where_the_cycles_give_no_growth": {"left_on_each_nm2": {"H*": 2.8, "CH2C(O)CHC(CH)O*": 1.4, "CH2C(C)O*": 0.91, "CH2C(O)CHC(CH2)O*": 0.54}, "most_limiting_step": "CH3C(O)CHC(CH2)O* + H* → acac*, in the dose and purge of chd. Its barrier on the bare face is 1.10 eV. Made ten times faster both ways, it raises the growth a few cycles later from 0.12 to 0.42, the most of 31 tried that pile up no residue. Over the last 20 of 200 more cycles the mean growth is 0.43 with that haste, and 0.12 without."}}, "optB88-vdW": {"outcomes": {"50 to 75 °C": "no growth of Pt, with solid C favoured", "100 to 150 °C": "self-limited growth, with solid C favoured", "175 to 275 °C": "no growth of Pt, with solid C favoured", "300 °C": "self-limited growth, with solid C favoured", "325 °C": "unlimited growth, with solid C favoured", "350 to 650 °C": "no growth of Pt, with solid C favoured"}, "°C": [100, 150, 200, 250, 300, 350, 400], "Pt in a cycle": [0.34, 0.29, 0, 0.0096, 0.23, 0.11, 0], "Pt from the precursor alone, with no sink for its carbon": [0, 0.0085, 0, 0, 0.048, 0.55, 1.2], "Pt from the precursor alone, if its residues can form solids, and its carbon graphite, with no barrier": [0, 0.018, 0.24, 39, 320, 6200, 60000], "still_changing_in_the_last_cycle": "175 °C", "earlier_cycles_that_did_grow_where_the_last_doesn't,_if_ten_or_more": {"175 °C": 22, "200 °C": 13}, "where_the_layer_swings_from_cycle_to_cycle_so_that_the_last_ones'_mean_is_given": "125 to 150 °C", "C left in broken ligands by its first dose": [15, 14, 8.6, 9.8, 9.4, 6.2, 4.0], "at_75_°C_where_the_cycles_give_no_growth": {"left_on_each_nm2": {"CH2C(O)CHC(CH)O*": 2.8, "CH2C(C)O*": 0.1}, "most_limiting_step": "CH2C(O)CHC(CH)O* → CH2C(O)CHCO* + CH*, in the dose and purge of chd. Its barrier on the bare face is 0.91 eV. Made ten times faster both ways, it raises the growth a few cycles later from 0.015 to 0.099, the most of 24 tried that pile up no residue. Over the last 20 of 200 more cycles the mean growth is 0.12 with that haste, and 0.014 without."}}, "RPBE": {"outcomes": {"50 to 650 °C": "no growth of Pt"}, "°C": [100, 150, 200, 250, 300, 350, 400], "Pt in a cycle": [0, 0, 0, 0, 0, 0, 0], "Pt from the precursor alone, with no sink for its carbon": [0, 0, 0, 0, 0, 0, 0], "Pt from the precursor alone, if its residues can form solids, and its carbon graphite, with no barrier": [0, 0, 0, 0, 0, 0, 0], "C left in broken ligands by its first dose": [0, 0, 0, 0, 0, 0, 0], "at_400_°C_where_the_cycles_give_no_growth": {"left_on_each_nm2": {}}}, "rev-vdW-DF2, if every adsorbate crowds every other": {"50 to 275 °C": "no growth of Pt, with solid C favoured", "300 to 325 °C": "self-limited growth, with solid C favoured", "350 to 650 °C": "no growth of Pt, with solid C favoured"}}, "one_simulated_cycle": {"about": "Cycle 100 of rev-vdW-DF2's simulation at 125 °C, on each nm². Only the largest amounts are given.", "doses": [{"dose": "Pt(acac)2", "gases_given_off_less_taken_up": {"H2(g)": 2.9, "C6H6(g)": 1.6, "CO(g)": 1.2, "Pt(acac)2(g)": -0.92, "Hacac(g)": 0.18}, "left_after_its_purge": {"CH*": 1.9, "CH2C(O)CHC(CH)O*": 0.74, "CH2C(C)O*": 0.61, "CCHCHC*": 0.52, "CHCO*": 0.24, "CH2C*": 0.22}}, {"dose": "chd", "gases_given_off_less_taken_up": {"chd(g)": -3200000, "C6H6(g)": 3200000, "H2(g)": 3200000, "cyclo[CH2CH2CH2CH2CHCH](g)": 13, "CH4(g)": 1.9, "Hacac(g)": 0.72, "CH2CO(g)": 0.26}, "left_after_its_purge": {"C6H6*": 1.6, "CH*": 0.78, "CCHCHC*": 0.52, "CO*": 0.4, "CH2C*": 0.15, "CCHCHCHC*": 0.073}}]}, "simulated_window_up_to_400_°C": {"rev-vdW-DF2": "none", "r²SCAN+rVV10": "none", "optB88-vdW": "none", "RPBE": "none", "agreement": "No functional has one.", "rev-vdW-DF2, if every adsorbate crowds every other": "none", "rev-vdW-DF2, if the steps whose tops weren't found have no barrier": "none", "self-limited growth, without the window's other conditions": {"rev-vdW-DF2": "100 to 125 °C", "r²SCAN+rVV10": "125 to 150 °C", "optB88-vdW": "100 to 150 and 300 °C", "RPBE": "none"}}}